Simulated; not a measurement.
{"formula": "Nb3Fe2", "space_group": "P4/mmm", "property": "magnetic ground state among collinear orders", "method": {"name": "r²SCAN", "program": "dft", "known_error": "On metals of V to Ni other than oxides and halides in our tests, it told rightly whether a magnet has a net moment or is an antiferromagnet in 82 of 96, made strong magnets' net moments 14% too large on average, and gave moments to 13 of 22 that have no magnetic order. Its competing phases and elements may have used any of our builds. Put on one zero, their energies agreed within 0.13 meV per atom in nine of ten, but about one magnetic run in fifty ended in another state."}, "notes": ["The moments are spins alone, and a site's is that within a sphere whose radius is about 0.4 of its atom's shortest bond.", "A label such as Nb1 counts that element's sites, in the structure's order.", "The polarisation is averaged over about 0.1 eV.", "Moments that are too large can reverse the polarisation's sign, as they do in iron.", "r²SCAN puts the magnetic metals Cr, Fe and Co too low in energy beside many of their compounds, so one that has been made can seem unstable, most of all where that element is among its competing phases.", "In our tests r²SCAN made most magnetic metals' net moments too large, a few by over half. A weak moment can be several times too large, and even a large one may not be real."], "caution": "Some of these results are doubtful; see the notes after them.", "structure": {"cell": {"a": 3.136, "c": 15.669}, "sites": [["Nb", "1a", 0, 0, 0], ["Nb", "1d", 0.5, 0.5, 0.5], ["Nb", "2g", 0, 0, 0.193], ["Nb", "2g", 0, 0, 0.3889], ["Fe", "2h", 0.5, 0.5, 0.0972], ["Fe", "2h", 0.5, 0.5, 0.2927]], "relaxed_in": "r²SCAN", "starting_structure": "a guess, made by putting other elements into a known structure and scaling its cell"}, "values": {"magnetic_order": "ferromagnetic", "kind_of_order_is_decided_in_this_method": false, "net_moment_μB_per_formula_unit": 2.35, "magnetisation_T": 0.35, "site_moments_μB": {"Nb1": -0.45, "Nb3": -0.49, "Nb4": -0.31, "Fe1": 2.04, "Fe2": 2.07}, "spin_polarisation_at_fermi_level_percent": 43, "list_of_orders": [{"order": "parallel spins", "energy_meV_per_magnetic_atom": 0}, {"order": "spins opposed in none of the Fe1–Fe1 pairs at 3.05 Å, none of the Fe1–Fe2 pairs at 3.06 Å and all of the Fe2–Fe2 pairs at 6.50 Å", "energy_meV_per_magnetic_atom": 0.3}, {"order": "spins opposed in all of the Fe1–Fe1 pairs at 3.05 Å, all of the Fe1–Fe2 pairs at 3.06 Å and none of the Fe2–Fe2 pairs at 6.50 Å", "energy_meV_per_magnetic_atom": 11.0}]}, "ground_state": {"method": "r²SCAN", "program": "dft", "energy_above_hull_meV_per_atom": 94}, "notes_on_the_results": {"notes": ["By their coarse meshes of k-points, the list's energies can be several meV off.", "Another structure of this formula, one built by analogy with a form of Nb₃Os₂, in space group Cmm2, lies 54 meV per atom below the crystal.", "The magnetic order is undecided, since the lowest states are too close to rank with confidence. One of them has opposed spins and no net moment, and the values are for another. The opposed moments on Nb are too small to count in the order's name, and over 0.5 μB they would make it ferrimagnetic.", "This is the lowest state found from 35 collinear starts. The list's distances and energies, per Fe, are from rougher runs with fewer k-points, on the structure relaxed from parallel spins. With the full k-points, and relaxed only where that promised a gain, the best other state lies 1.2 meV per Fe higher. The list leaves out further states, from +12.4 up."]}}